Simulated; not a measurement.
{"guest": "S", "face": "RhAl(110)", "about": "S on the face and between the atoms under it. That bears on whether it gathers at the face of a growing film of RhAl, or is buried in it. The face was cut from the crystal with a = 2.99 Å, with Al and Rh outermost.", "coverage": "1 S atom in the cell, or 1.3 on each nm²", "method": "Plane-wave PAW DFT in VASP 6.6.1, with its usual datasets at 450 eV. rev-vdW-DF2 made the structures, from the proposals of the learned potential PET-MAD. RPBE, BEEF-vdW and r²SCAN+rVV10 are single points on those, with all lengths scaled to each one's own lattice. The face is an ideal one, in a small cell with no other defect, and energies are electronic unless they say otherwise. The slab is Al36Rh36, 10.7 Å thick with its lowest 24 atoms held, in a cell of 0.76 nm² by 24.1 Å. Its k-mesh is 3×3 for structures and 4×4 shifted for energies, which are extrapolated from a Gaussian smearing of 0.2 eV, and have a dipole correction. The slab's runs have no spin, and each state was tested for a magnet from one start in rev-vdW-DF2. Against rev-vdW-DF2's, lengths are +1.1% in RPBE, +0.7% in BEEF-vdW, -0.5% in r²SCAN+rVV10. A depth is measured from the surface that a ball of radius 4 Å traces as it rolls over the film's nuclei. An atom is on the face where that is negative, shallow down to 2.15 Å, and deep from there to 4.3 Å.", "search": "PET-MAD relaxed 113 starts of the atom, on the face and under it, and found 8 minima that leave the other atoms on their sites. DFT relaxed the lowest few of each zone, and also started in up to three shallow holes where PET-MAD has no minimum. A zone's state is the lowest that ended there. Any structure in which whole planes of the film had slid was set aside, even if lower, since these values are for the unfaulted film. PET-MAD then tried 36 bands between near minima, and 48 pushes of the atom. A top is the highest saddle that DFT converged on the lowest route that was found between two states, and was followed down on both sides. A route may begin at any site on the face whose depth is less than −0.8 Å, since moves along the face are taken to be easier. A lower state or route may exist, and a hop this near the face needn't have the bulk's barrier. Last, as a test, each buried state with a film atom over 0.6 Å off its clean site was shaken at random, by about 0.08 Å an atom, and relaxed again. One such shake can miss an unstable state.", "known_errors": ["Our check against measurements, mostly quoted ones, had only lone atoms in pure metals, with no halogen and only two on a lattice site. It added the interstitials' zero-point energies. For the deepest H's energy against the enthalpy of solution in the bulk, in 14 cases (H), rev-vdW-DF2 was off by a mean 0.11 eV (24% of their mean size), and by 21% in the changes between them, which met our mark. The first figure is 42% in RPBE, 52% in BEEF-vdW and 23% in r²SCAN+rVV10. For the face's state against the deepest, beside the enthalpy of segregation, in 15 cases (C, S, Si and H), rev-vdW-DF2 was off by a mean 0.29 eV (23% of their mean size), and by 56% in the changes between them, which missed our mark. The first figure is 25% in RPBE, 25% in BEEF-vdW and 30% in r²SCAN+rVV10. Those on a lattice site were off by 0.70 eV (50%) and 0.75 eV (79%), against measurements that we had marked beforehand as weak.", "For the barriers against measured ones, most of which are of diffusion in the bulk and were set beside the inner hop's, in 15 cases (C, H, N and O), rev-vdW-DF2 was off by a mean 0.24 eV (18% of their mean size), and by 34% in the changes between them, which missed our mark. The first figure is 17% in RPBE, 19% in BEEF-vdW and 19% in r²SCAN+rVV10.", "In random samples, the differences between a case's states and tops moved by a mean 0.01 eV (1% of their mean size) and at most 0.10 eV, in 174 cases, with two more k-points each way in rev-vdW-DF2. Lone atoms' formation energies then moved by a mean 0.01 eV (1% of their mean size) and at most 0.14 eV, in 171 cases. The Bader charges' grid wasn't tested.", "Our DFT code, a second code with its own datasets, differed on the energies between states and tops by a mean 0.02 eV (1% of their mean size) and at most 0.14 eV, in 122 cases, and in r²SCAN+rVV10 by a mean 0.02 eV (1% of their mean size) and at most 0.15 eV, in 122 cases. It didn't repeat the formation energies.", "On lattice sites, a larger slab moved those differences in rev-vdW-DF2 by a mean 0.11 eV (13% of their mean size) and at most 0.53 eV, in 18 cases, and the formation energies by a mean 0.09 eV (5% of their mean size) and at most 0.59 eV, in 20 cases.", "Between the atoms, a larger slab moved those differences in rev-vdW-DF2 by a mean 0.08 eV (4% of their mean size) and at most 0.37 eV, in 9 cases, and the formation energies by a mean 0.05 eV (4% of their mean size) and at most 0.20 eV, in 9 cases.", "With three times the starts, on the same potential, 1 of 119 states and 1 of 15 tops were new or over 0.05 eV lower."], "states": {"on the face": {"formation_energy_eV": {"from": "H2S less H2, in the gas", "rev-vdW-DF2": -1.57, "RPBE": -1.11, "BEEF-vdW": -1.38, "r²SCAN+rVV10": -1.56, "range": "0.46 eV, 33% of their mean size", "signs": "agree"}, "in_rev-vdW-DF2": {"depth_Å": -2.04, "height_over_the_clean_face's_outermost_atoms_Å": 1.65, "nearest_neighbours_Å": {"Al": [2.25], "Rh": [2.42, 2.42]}, "bader_charge_e": -0.83, "largest_move_of_a_film_atom_Å": 0.17, "strain_energy_of_the_film_without_its_guests_on_the_structures_mesh_eV": 0.24, "wavenumbers_cm-1": "179 215 320", "it_and_its_neighbours_Å": "S 0.00 0.00 1.65; Al -1.53 -0.55 0.09; Rh 1.19 -1.11 -0.13; Rh 0.22 1.62 -0.13"}}, "shallow": "No minimum was found that leaves the other atoms on their sites. DFT's starts there ended 3 on the face and 1 deep.", "deep": {"formation_energy_eV": {"from": "H2S less H2, in the gas", "rev-vdW-DF2": 4.54, "RPBE": 5.01, "BEEF-vdW": 4.76, "r²SCAN+rVV10": 5.24, "range": "0.70 eV, 14% of their mean size", "signs": "agree"}, "energy_over_that_on_the_face_eV": {"rev-vdW-DF2": 6.11, "RPBE": 6.12, "BEEF-vdW": 6.14, "r²SCAN+rVV10": 6.8, "range": "0.69 eV, 11% of their mean size", "signs": "agree"}, "in_rev-vdW-DF2": {"depth_Å": 2.87, "height_over_the_clean_face's_outermost_atoms_Å": -2.97, "nearest_neighbours_Å": {"Al": [2.15, 2.17], "Rh": [2.2, 2.23, 2.39, 2.52]}, "bader_charge_e": -1.11, "largest_move_of_a_film_atom_Å": 0.86, "strain_energy_of_the_film_without_its_guests_on_the_structures_mesh_eV": 3.96, "wavenumbers_cm-1": "298 389 436", "it_and_its_neighbours_Å": "S 0.00 0.00 -2.97; Al -1.52 -0.03 -1.45; Al 1.13 0.92 -4.57; Rh 1.70 -0.69 -1.75; Rh -0.72 -1.45 -4.50; Rh 0.41 2.19 -2.11; Rh -1.57 1.46 -4.30"}}}, "barriers": {"rates": "By transition-state theory for one atom, at kT/h over the highest in free energy of the top and the two states, with no tunnelling or count of equivalent paths. Only that atom vibrates, harmonically and as in rev-vdW-DF2, with modes under 50 cm⁻¹ raised to that. At a top it has the two modes across its own motion.", "°C": [200, 300, 400], "from the face to the deep state": {"route": "PET-MAD's route has 4 saddles, of which DFT tried the highest 2.", "inward": {"barrier_eV": {"rev-vdW-DF2": 6.21, "RPBE": 6.24, "BEEF-vdW": 6.26, "r²SCAN+rVV10": 6.92, "range": "0.71 eV, 11% of their mean size"}, "rev-vdW-DF2_zero_point_change_to_the_top_eV": 0.0, "rev-vdW-DF2_prefactor_at_300_°C_per_s": "3.0e+12", "log10_rate_constant_per_s": {"rev-vdW-DF2": [-53.7, -42.1, -34.0], "RPBE": [-54.0, -42.4, -34.2], "BEEF-vdW": [-54.2, -42.6, -34.4], "r²SCAN+rVV10": [-61.2, -48.3, -39.3], "range": [7.5, 6.2, 5.3]}}, "outward": {"barrier_eV": {"rev-vdW-DF2": 0.1, "RPBE": 0.12, "BEEF-vdW": 0.12, "r²SCAN+rVV10": 0.12, "range": "0.02 eV, 17% of their mean size"}, "rev-vdW-DF2_zero_point_change_to_the_top_eV": -0.03, "rev-vdW-DF2_prefactor_at_300_°C_per_s": "7.8e+12", "log10_rate_constant_per_s": {"rev-vdW-DF2": [12.0, 12.2, 12.3], "RPBE": [11.8, 12.1, 12.2], "BEEF-vdW": [11.9, 12.1, 12.2], "r²SCAN+rVV10": [11.9, 12.1, 12.3], "range": [0.2, 0.1, 0.1]}}, "top_in_rev-vdW-DF2": {"depth_Å": 2.68, "height_over_the_clean_face's_outermost_atoms_Å": -2.73, "nearest_neighbours_Å": {"Al": [2.16, 2.2], "Rh": [2.17, 2.33, 2.36]}, "bader_charge_e": -1.16, "largest_move_of_a_film_atom_Å": 0.99, "strain_energy_of_the_film_without_its_guests_on_the_structures_mesh_eV": 4.39, "wavenumbers_cm-1": "294 406", "it_and_its_neighbours_Å": "S 0.00 0.00 -2.73; Al -1.86 0.11 -1.66; Rh 1.47 -0.94 -1.46; Al 0.67 1.02 -4.56; Rh -1.01 -1.26 -4.41; Rh -0.03 2.30 -2.21"}, "minima_on_its_two_sides_in_rev-vdW-DF2": {"outer": {"is": "with one of the film's atoms moved by over 1.5 Å", "depth_Å": 2.32, "eV_against_the_top_on_the_structures_mesh": -0.31}, "inner": {"is": "deep", "depth_Å": 2.87, "eV_against_the_top_on_the_structures_mesh": -0.11}}}}, "doubts": ["Some of these results are doubtful; see the notes after them."], "notes_on_the_results": {"doubts": ["The deep state isn't the lowest that was found. A structure with one of the film's atoms moved by over 1.5 Å lies 0.22 eV lower, in rev-vdW-DF2 on the structures' mesh, and such structures weren't sought for themselves."]}, "run_times": ["rev-vdW-DF2 single points on a crystal at several volumes in VASP (2 atoms): 419 s on 16 vCPUs (AMD EPYC).", "RPBE single points on a crystal at several volumes in VASP (2 atoms): 27 s on 16 vCPUs (AMD EPYC).", "BEEF-vdW single points on a crystal at several volumes in VASP (2 atoms): 402 s on 16 vCPUs (AMD EPYC).", "r²SCAN+rVV10 single points on a crystal at several volumes in VASP (2 atoms): 111 s on 16 vCPUs (AMD EPYC).", "a search with the learned potential PET-MAD, 5 runs (72 to 73 atoms): 26 to 1,937 s each on 16 vCPUs (AMD EPYC, Intel Xeon).", "rev-vdW-DF2 relaxation of a slab in VASP, with the learned potential PET-MAD choosing the steps, 15 runs (72 to 73 atoms): 480 to 3,708 s each on 16 vCPUs (AMD EPYC, Intel Xeon).", "rev-vdW-DF2 single point on a slab in VASP, with Bader's charges by critic2, 6 runs (72 to 73 atoms): 408 to 798 s each on 16 vCPUs (AMD EPYC, Intel Xeon).", "RPBE, BEEF-vdW and r²SCAN+rVV10 single points on a slab in VASP, 4 runs (72 to 73 atoms): 2,690 to 4,735 s each on 16 vCPUs (AMD EPYC).", "rev-vdW-DF2 test for spin in VASP (72 atoms): 9,857 s on 16 vCPUs (AMD EPYC).", "rev-vdW-DF2 test for spin, force constants of a guest, and single point without it in VASP, 3 runs (73 atoms): 2,985 to 8,415 s each on 16 vCPUs (Intel Xeon).", "rev-vdW-DF2 search for a saddle in VASP, with the learned potential PET-MAD choosing the steps, 3 runs (73 atoms): 1,212 to 2,889 s each on 16 vCPUs (AMD EPYC, Intel Xeon).", "rev-vdW-DF2 relaxations from a saddle's two sides in VASP, with the learned potential PET-MAD choosing the steps (73 atoms): 2,965 s on 16 vCPUs (Intel Xeon).", "rev-vdW-DF2 relaxation of a molecule, and its single points in four functionals, in VASP, 2 runs (2 to 3 atoms): 132 to 206 s each on 16 vCPUs (AMD EPYC)."]}